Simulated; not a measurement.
{"formula": "MgZnO2", "space_group": "Pmc2_1", "property": "a dopant's or impurity's charge states, levels and formation energy", "of": {"defect": "Ru on Zn's site"}, "series": ["Guests on Zn's site in MgZnO2 (Pmc2_1)", "Ru on Zn's site in different crystals"], "results": {"r²SCAN": {"method": {"name": "r²SCAN supercell at one k-point, searched from several starting structures in PBEsol, corrected for its size, and set against HSE06's band edges, with the energies of the states that are stable or nearly so from a larger supercell of 160 atoms", "program": "VASP 6.6.1 for the supercells and the alignment of the band edges, and our DFT code for the host's permittivities, gap in HSE06 and competing phases, with our own scripts for the search, the relaxations and the size correction", "known_error": "As it's run here, against 33 measured levels of 4d and 5d metals on a site (21 in Si or Ge), this method was 0.18 eV off on average, or 14% of the gap (35% at worst), and mostly too high, where guessing mid-gap is 26% off. Any that it didn't find in the gap (5) count as at its edge. That passed our mark. The tests of the method as it's run here weren't blind: the calculation, and our rules for which values count, were refined after results on those cases had been seen, though nothing was fitted to them. Formation energies were checked only for 8 interstitial 3d metals in Si, and were 0.43 eV (16%) from measured ones on average, and mostly too low.", "formation_energies": "They are VASP's, all lowered by 0.18 eV, which is our DFT code's difference from it on single points at a charge of +2, each with its own elements. That is because VASP's PAW files here are lighter. At a charge of 0 the shifted energy still lies about 0.14 eV below our DFT code's."}, "values": {"host_band_gap_in_HSE06_eV": 3.87, "stable_charges": [3, 2, 1, 0], "transition_levels": [{"charges": "+3/+2", "above_valence_band_eV": 0.56, "below_conduction_band_eV": 3.3}, {"charges": "+2/+1", "above_valence_band_eV": 1.99, "below_conduction_band_eV": 1.88}, {"charges": "+1/0", "above_valence_band_eV": 2.67, "below_conduction_band_eV": 1.2}], "formation_energy_with_fermi_level_at_valence_band_top_eV": {"+4": -1.67, "+3": -2.42, "+2": -1.85, "+1": 0.14, "0": 2.81, "-1": 7.13}, "formation_energy_with_fermi_level_in_mid_gap_eV": 2.01, "growth_for_these_energies": {"favours_the_defect": "most", "chemical_potentials_from_elements_at_0_K_eV": {"Ru": 0.0, "Zn": -1.49}, "in_equilibrium_with": ["the phases into which the crystal would decompose, in its place", "elemental Ru", "solid RuO₂ from the Materials Project", "solid ZnO from the Materials Project"]}, "unpaired_electrons": {"+3": 1, "+2": 0, "+1": null, "0": 4}, "capture_of_a_carrier": {"charge_before": 1, "captures": "hole", "zero_phonon_line_eV": 1.99, "relaxation_energy_eV": 1.16, "mean_phonon_energy_meV": 64, "huang_rhys_factor": 18.1, "classical_barrier_to_nonradiative_capture_eV": 0.15, "emission_peak_if_radiative_eV": 0.83, "emission_width_at_300_K_eV": 0.7}}, "bader_charges": {"method": "Bader's partition of r²SCAN's density in our DFT code, on VASP's structures and spins, in units of e. They are usually much smaller than formal charges.", "by_the_cell's_charge": {"+3": {"guest": 1.97, "atom_that_it_replaces": 1.27, "nearest_neighbours": [{"element": "O", "count": 5, "mean_charge": -1.23, "in_the_perfect_crystal": -1.5}]}, "+2": {"guest": 1.67, "atom_that_it_replaces": 1.27, "nearest_neighbours": [{"element": "O", "count": 5, "mean_charge": -1.31, "in_the_perfect_crystal": -1.5}]}, "+1": {"guest": 1.38, "atom_that_it_replaces": 1.27, "nearest_neighbours": [{"element": "O", "count": 5, "mean_charge": -1.39, "in_the_perfect_crystal": -1.5}]}, "0": {"guest": 1.07, "atom_that_it_replaces": 1.27, "nearest_neighbours": [{"element": "O", "count": 4, "mean_charge": -1.46, "in_the_perfect_crystal": -1.5}]}}}, "second_code": {"method": "Our DFT code repeated the stable states in r²SCAN as single points on VASP's structures and spins, with its own PAW files and its own energies of the elements. It then searched each for a lower electronic state, with the spin free and the atoms held. The structures, the band edges, any change in a larger supercell and any hydrogen-like estimate are taken from the first calculation, so those aren't checked.", "levels_above_valence_band": {"(+3/+2)": {"VASP_eV": 0.56, "dft_eV": 0.67, "difference_as_percent_of_the_gap": 2.8}, "(+2/+1)": {"VASP_eV": 1.99, "dft_eV": 2.08, "difference_as_percent_of_the_gap": 2.4}, "(+1/0)": {"VASP_eV": 2.67, "dft_eV": 2.71, "difference_as_percent_of_the_gap": 1.1}}, "formation_energy_from_the_elements_in_mid_gap": {"VASP_eV": 3.68, "dft_eV": 3.5, "difference_as_percent": -4.8}, "search_by_charge": {"+3": "It found no state more than 0.05 eV lower.", "+2": "It found no state more than 0.05 eV lower.", "+1": "It found no state more than 0.05 eV lower.", "0": "It found no state more than 0.05 eV lower."}}, "g0w0": {"method": "Our DFT code ran G₀W₀ from r²SCAN, without spin–orbit coupling, on the host's own cell, with a k-mesh of 4×3×3, and on the defect's closed shells, with the supercell's 64 sites and one k-point. A closed shell's quasiparticle gives the level with the atoms held, and our own code corrects that for the cell's size, taking its charge as a point. VASP's energy of the relaxation that follows is added where an electron leaves, and subtracted where one arrives. A level that takes several electrons at once is the mean of its steps. These levels weren't converged in the cell's size or checked against measurements, and a d or f level can depend strongly on the functional from which G₀W₀ starts.", "host's_gap_eV": 4.8, "levels": {"(+3/+2)": {"r²SCAN's_level_as_percent_of_HSE06's_gap": 15, "doubt": "Our DFT code warned of this quasiparticle, or it mixes several of r²SCAN's orbitals.", "G₀W₀'s_level_above_its_valence_band_eV": 0.81, "as_percent_of_its_gap": 17, "steps": [{"from_charge": 2, "to_charge": 3, "G₀W₀'s_level_with_the_atoms_held_eV": -0.06, "r²SCAN's_relaxation_energy_eV": 0.56, "change_in_a_larger_supercell_eV": 0.31}]}, "(+2/+1)": {"r²SCAN's_level_as_percent_of_HSE06's_gap": 51, "G₀W₀'s_level_above_its_valence_band_eV": 2.36, "as_percent_of_its_gap": 49, "steps": [{"from_charge": 2, "to_charge": 1, "G₀W₀'s_level_with_the_atoms_held_eV": 3.39, "r²SCAN's_relaxation_energy_eV": 1.06, "change_in_a_larger_supercell_eV": 0.03}]}}}}, "HSE06": {"method": {"name": "HSE06 supercell at one k-point, with the atoms relaxed from where r²SCAN left them after a search in PBEsol, and also from where the other hybrid did, and corrected for its size, with r²SCAN's changes of energy in a larger supercell of 160 atoms", "program": "Our DFT code, after the semilocal runs in VASP 6.6.1, with our own scripts for the search, the relaxations and the size correction", "known_error": "As it's run here, against 33 measured levels of 4d and 5d metals on a site (21 in Si or Ge), this method was 0.12 eV off on average, or 10% of the gap (32% at worst), and mostly too high, where guessing mid-gap is 26% off. Any that it didn't find in the gap (6) count as at its edge. That passed our mark. The tests of the method as it's run here weren't blind: the calculation, and our rules for which values count, were refined after results on those cases had been seen, though nothing was fitted to them."}, "values": {"host_band_gap_eV": 3.87, "stable_charges": [3, 2, 1, 0], "transition_levels": [{"charges": "+3/+2", "above_valence_band_eV": 0.38, "below_conduction_band_eV": 3.48}, {"charges": "+2/+1", "above_valence_band_eV": 1.95, "below_conduction_band_eV": 1.92}, {"charges": "+1/0", "above_valence_band_eV": 2.61, "below_conduction_band_eV": 1.25}], "capture_of_a_carrier": {"charge_before": 1, "captures": "hole", "zero_phonon_line_eV": 1.95, "relaxation_energy_eV": 1.26, "mean_phonon_energy_meV": 68, "huang_rhys_factor": 18.7, "classical_barrier_to_nonradiative_capture_eV": 0.09, "emission_peak_if_radiative_eV": null, "emission_width_at_300_K_eV": null}}}, "DD-RSH-CAM": {"method": {"name": "DD-RSH-CAM supercell at one k-point, with the atoms relaxed from where r²SCAN left them after a search in PBEsol, and corrected for its size, with r²SCAN's changes of energy in a larger supercell of 160 atoms", "program": "Our DFT code, after the semilocal runs in VASP 6.6.1, with our own scripts for the search, the relaxations and the size correction", "known_error": "As it's run here, against 31 measured levels of 4d and 5d metals on a site (21 in Si or Ge), this method was 0.17 eV off on average, or 13% of the gap (32% at worst), and mostly too high, where guessing mid-gap is 25% off. Any that it didn't find in the gap (6) count as at its edge. That passed our mark. It gave no value for 2 more. The tests of the method as it's run here weren't blind: the calculation, and our rules for which values count, were refined after results on those cases had been seen, though nothing was fitted to them."}, "values": {"host_band_gap_eV": 5.73, "stable_charges": [3, 2, 1, 0], "transition_levels": [{"charges": "+3/+2", "above_valence_band_eV": 1.38, "below_conduction_band_eV": 4.35}, {"charges": "+2/+1", "above_valence_band_eV": 2.77, "below_conduction_band_eV": 2.96}, {"charges": "+1/0", "above_valence_band_eV": 3.54, "below_conduction_band_eV": 2.19}], "capture_of_a_carrier": {"charge_before": 0, "captures": "hole", "zero_phonon_line_eV": 3.54, "relaxation_energy_eV": 1.74, "mean_phonon_energy_meV": 54, "huang_rhys_factor": 32.5, "classical_barrier_to_nonradiative_capture_eV": 0.47, "emission_peak_if_radiative_eV": 1.8, "emission_width_at_300_K_eV": 0.82}}}}, "agreement": "The functionals r²SCAN, HSE06 and DD-RSH-CAM agree that this defect can turn positive (a donor level), and that it is stable at a charge of +3, +2, +1 and 0. A level counts here however deep it is, and needn't dope the crystal. Of the levels that can be compared, (+3/+2) differs most: r²SCAN, HSE06 and DD-RSH-CAM put it 14%, 10% and 24% of the way up their gaps, and differ by 14% of the gap. These results aren't independent: the hybrids start from r²SCAN's structures and spins, or from each other's, and try no other charge, and r²SCAN takes HSE06's band edges. At a charge of +1 their spins differ, with a net moment of 1 μB in r²SCAN, 1 μB in HSE06 and 3 μB in DD-RSH-CAM.", "formation_energy_from_the_elements_in_mid_gap": {"about": "The guest comes from its element at 0 K, and any atom that it replaces returns to its own, so no compound limits their chemical potentials. The Fermi level is in the middle of HSE06's gap, and each method has its own lowest charge there. The elements have r²SCAN's structures and magnetic orders in each method, but for weak moments and moves worth under 0.05 eV, and any change that r²SCAN found in a larger supercell is added in each. Unless it's noted otherwise, the r²SCAN and rev-vdW-DF2 values are VASP's, shifted by our DFT code's difference from it on single points in r²SCAN. The HSE06 value comes from the same code and supercells as its levels, with no dispersion forces. The rev-vdW-DF2 value comes from single points in VASP on r²SCAN's structures and spins, at each charge within 0.5 eV of the lowest in r²SCAN. HSE06's and rev-vdW-DF2's formation energies haven't been checked against measurements. HSE06's value rests on elemental Ru, and a hybrid is poorly suited to a metal with partly filled d bands.", "r²SCAN": {"program": "VASP, shifted towards our DFT code", "charge": 2, "energy_eV": 3.5}, "HSE06": {"program": "our DFT code", "charge": 2, "energy_eV": 3.21, "by_charge_with_fermi_level_at_valence_band_top_eV": {"+3": -1.04, "+2": -0.66, "+1": 1.29, "0": 3.9}}, "rev-vdW-DF2": {"program": "VASP, shifted towards our DFT code", "charge": 2, "energy_eV": 3.53}, "agreement": {"on_the_sign": "they agree", "spread_eV": 0.32, "spread_as_percent_of_the_mean_size": 9}}, "explaining_quantities": {"about": "These are for the first supercell, and the charges that came out stable, except those whose energy is only an estimate. Each functional relaxes from the last one's structure, and stops once it's predicted to gain under 8 meV more (16 in r²SCAN, after its first step), so distances may be a few hundredths of an Å off its own minimum, or still the last one's. One k-point can split bonds that should be equal, by as much as 6% for a soft centre in a narrow gap, and so a splitting of that size doesn't show a real distortion. A guest's move off its site may be false too. Orbitals are Kohn–Sham ones at the supercell's one k-point, which misses the band edges, and count from that functional's own valence-band top with no correction for the cell's charge, so they aren't transition levels. The nearest atoms needn't all be bonded.", "host_band_edges_on_r²SCAN's_structure_with_the_mean_potentials_aligned": {"r²SCAN": {"valence_band_top_eV": 0.0, "conduction_band_bottom_eV": 2.66}, "HSE06": {"valence_band_top_eV": -0.92, "conduction_band_bottom_eV": 2.95}}, "host_static_permittivity_in_r²SCAN_principal_values": [6.5, 6.9, 7.7], "r²SCAN": {"moments_and_shares": "within VASP's atomic spheres", "nearest_atoms_of_the_replaced_atom_Å": {"O": [1.97, 1.98, 1.98, 1.99]}, "by_charge": {"+3": {"nearest_atoms_Å": {"O": [1.81, 1.86, 1.86, 2.04, 2.12]}, "guest_off_its_site_Å": 0.31, "largest_move_of_a_host_atom_Å": 0.73, "the_cell's_moment_μB": 1, "moment_on_the_guest_μB": 0.7, "highest_filled_orbital": {"eV": 0.11, "percent_on_the_guest": 64}, "lowest_empty_orbital": {"eV": 0.65, "percent_on_the_guest": 69}}, "+2": {"nearest_atoms_Å": {"O": [1.89, 1.9, 1.9, 2.11, 2.3]}, "guest_off_its_site_Å": 0.36, "largest_move_of_a_host_atom_Å": 0.51, "the_cell's_moment_μB": 0, "highest_filled_orbital": {"eV": 0.7, "percent_on_the_guest": 72}, "lowest_empty_orbital": {"eV": 2.1, "percent_on_the_guest": 69}}, "+1": {"is_settled": false, "nearest_atoms_Å": {"O": [2.01, 2.02, 2.02, 2.14, 2.36]}, "guest_off_its_site_Å": 0.35, "largest_move_of_a_host_atom_Å": 0.46, "the_cell's_moment_μB": 1, "moment_on_the_guest_μB": 0.77, "highest_filled_orbital": {"eV": 1.48, "percent_on_the_guest": 79}, "lowest_empty_orbital": {"eV": 2.64, "percent_on_the_guest": 72}}, "0": {"nearest_atoms_Å": {"O": [2.06, 2.07, 2.26, 2.27]}, "guest_off_its_site_Å": 0.32, "largest_move_of_a_host_atom_Å": 0.26, "the_cell's_moment_μB": 4, "moment_on_the_guest_μB": 3.15, "highest_filled_orbital": {"eV": 2.14, "percent_on_the_guest": 88}, "lowest_empty_orbital": {"eV": 3.12, "percent_on_the_guest": 87}}}}, "HSE06": {"moments_and_shares": "Hirshfeld's and Voronoi's, in our DFT code", "nearest_atoms_of_the_replaced_atom_Å": {"O": [1.97, 1.98, 1.98, 1.99]}, "by_charge": {"+3": {"nearest_atoms_Å": {"O": [1.78, 1.84, 1.84, 2.02, 2.08]}, "guest_off_its_site_Å": 0.32, "largest_move_of_a_host_atom_Å": 0.77, "the_cell's_moment_μB": 1, "moment_on_the_guest_μB": 0.71, "highest_filled_orbital": {"eV": -0.04, "percent_on_the_guest": 47}, "lowest_empty_orbital": {"eV": 2.13, "percent_on_the_guest": 61}}, "+2": {"nearest_atoms_Å": {"O": [1.87, 1.87, 1.87, 2.12, 2.15]}, "guest_off_its_site_Å": 0.33, "largest_move_of_a_host_atom_Å": 0.68, "the_cell's_moment_μB": 0, "highest_filled_orbital": {"eV": 0.69, "percent_on_the_guest": 58}, "lowest_empty_orbital": {"eV": 3.78, "percent_on_the_guest": 55}}, "+1": {"nearest_atoms_Å": {"O": [1.99, 1.99, 1.99, 2.12, 2.34]}, "guest_off_its_site_Å": 0.37, "largest_move_of_a_host_atom_Å": 0.47, "the_cell's_moment_μB": 1, "moment_on_the_guest_μB": 0.76, "highest_filled_orbital": {"eV": 1.63, "percent_on_the_guest": 56}, "lowest_empty_orbital": {"eV": 4.26, "percent_on_the_guest": 61}}, "0": {"nearest_atoms_Å": {"O": [2.08, 2.08, 2.2, 2.23]}, "guest_off_its_site_Å": 0.19, "largest_move_of_a_host_atom_Å": 0.21, "the_cell's_moment_μB": 4, "moment_on_the_guest_μB": 3.19, "highest_filled_orbital": {"eV": 2.21, "percent_on_the_guest": 77}, "lowest_empty_orbital": {"eV": 4.7, "percent_on_the_guest": 14}}}}, "DD-RSH-CAM": {"moments_and_shares": "Hirshfeld's and Voronoi's, in our DFT code", "nearest_atoms_of_the_replaced_atom_Å": {"O": [1.98, 1.98, 1.98, 1.99]}, "by_charge": {"+3": {"nearest_atoms_Å": {"O": [1.75, 1.81, 1.81, 2.01, 2.06]}, "guest_off_its_site_Å": 0.3, "largest_move_of_a_host_atom_Å": 0.8, "the_cell's_moment_μB": 1, "moment_on_the_guest_μB": 0.79, "highest_filled_orbital": {"eV": -0.2, "percent_on_the_guest": 38}, "lowest_empty_orbital": {"eV": 4.43, "percent_on_the_guest": 64}}, "+2": {"nearest_atoms_Å": {"O": [1.85, 1.86, 1.87, 2.11, 2.12]}, "guest_off_its_site_Å": 0.31, "largest_move_of_a_host_atom_Å": 0.73, "the_cell's_moment_μB": 0, "highest_filled_orbital": {"eV": 0.5, "percent_on_the_guest": 53}, "lowest_empty_orbital": {"eV": 5.9, "percent_on_the_guest": 52}}, "+1": {"nearest_atoms_Å": {"O": [2.0, 2.07, 2.08, 2.08, 2.11]}, "guest_off_its_site_Å": 0.3, "largest_move_of_a_host_atom_Å": 0.8, "the_cell's_moment_μB": 3, "moment_on_the_guest_μB": 2.45, "highest_filled_orbital": {"eV": 1.4, "percent_on_the_guest": 69}, "lowest_empty_orbital": {"eV": 6.43, "percent_on_the_guest": 6}}, "0": {"nearest_atoms_Å": {"O": [2.11, 2.11, 2.19, 2.23]}, "guest_off_its_site_Å": 0.11, "largest_move_of_a_host_atom_Å": 0.19, "the_cell's_moment_μB": 4, "moment_on_the_guest_μB": 3.33, "highest_filled_orbital": {"eV": 2.31, "percent_on_the_guest": 77}, "lowest_empty_orbital": {"eV": 6.57, "percent_on_the_guest": 3}}}}}, "structure": {"host": {"relaxed_in": "r²SCAN", "relaxed_by": "our DFT code", "cell": {"a": 3.265, "b": 5.614, "c": 5.153}, "sites": [["Mg", "2a", 0, 0.1706, 0], ["Zn", "2b", 0.5, 0.333, 0.5002], ["O", "2a", 0, 0.1638, 0.6163], ["O", "2b", 0.5, 0.3324, 0.1146]], "starting_structure": "an ordered model of a disordered alloy, made by putting other elements into a structure from the Materials Project or the Crystallography Open Database and relaxing it with the learned potential PET-OMat"}, "defect_in_r²SCAN": {"supercell_vectors_Å": [[-6.529, 5.614, 5.153], [-6.529, 5.614, -5.153], [-6.529, -5.614, 5.153]], "the_16_nearest_atoms_from_the_guest_by_charge_Å": {"+3": [["O", 0.0, 1.8, 0.12], ["O", -1.57, -0.98, 0.19], ["O", 1.57, -0.98, 0.19], ["O", 0.0, -0.04, -2.04], ["O", 0.0, -0.02, 2.12], ["Mg", -1.7, -0.99, 2.28], ["Mg", 1.7, -0.99, 2.28], ["Zn", 0.0, 1.92, 2.43], ["Mg", -1.73, 2.83, -0.38], ["Mg", 1.73, 2.83, -0.38], ["Mg", -1.65, -0.96, -2.83], ["Mg", 1.65, -0.96, -2.83], ["Mg", -1.63, -2.98, -0.38], ["Mg", 1.63, -2.98, -0.38], ["Zn", 0.0, 1.89, -2.87], ["Zn", -3.43, 0.04, -0.39]], "+2": [["O", 0.0, 1.88, 0.19], ["O", -1.64, -0.94, 0.21], ["O", 1.64, -0.93, 0.21], ["O", 0.0, 0.02, -2.11], ["O", 0.0, 0.02, 2.3], ["Mg", -1.7, -0.93, 2.26], ["Mg", 1.7, -0.94, 2.26], ["Zn", 0.0, 1.99, 2.31], ["Mg", -1.68, 2.85, -0.41], ["Mg", 1.68, 2.85, -0.41], ["Mg", -1.64, -2.88, -0.42], ["Mg", 1.64, -2.88, -0.42], ["Zn", -3.38, 0.08, -0.41], ["Zn", 3.38, 0.07, -0.42], ["Mg", -1.62, -0.88, -2.89], ["Mg", 1.63, -0.88, -2.89]], "+1, not settled": [["O", -0.01, 2.0, 0.23], ["O", -1.65, -1.13, 0.22], ["O", 1.65, -1.14, 0.23], ["O", 0.0, -0.04, -2.14], ["O", 0.0, -0.04, 2.36], ["Mg", -1.67, -1.04, 2.22], ["Mg", 1.67, -1.04, 2.22], ["Zn", 0.0, 1.94, 2.29], ["Mg", 1.68, 2.79, -0.39], ["Mg", -1.69, 2.79, -0.4], ["Zn", 3.28, -0.07, -0.36], ["Zn", -3.29, -0.07, -0.36], ["Zn", 0.0, 1.82, -2.88], ["Mg", 1.61, -0.98, -2.86], ["Mg", -1.61, -0.98, -2.86], ["Mg", -1.63, -2.99, -0.4]], "0": [["O", 1.58, -1.24, 0.49], ["O", -0.3, 2.0, 0.45], ["O", -1.93, -1.1, 0.42], ["O", -0.23, -0.11, -2.26], ["O", -0.22, -0.12, 2.98], ["Mg", 1.43, -1.06, 2.47], ["Zn", -0.24, 1.8, 2.45], ["Zn", 3.07, -0.1, -0.2], ["Mg", 1.41, 2.73, -0.2], ["Mg", -1.86, -1.03, 2.38], ["Mg", 1.4, -1.03, -2.78], ["Zn", -0.23, 1.78, -2.77], ["Mg", 1.42, -3.04, -0.21], ["Mg", -1.94, 2.75, -0.22], ["Mg", -1.87, -1.02, -2.74], ["Mg", -1.87, -2.94, -0.19]]}}}, "notes": {"on all the methods": ["Charges from +4 to −2 were calculated, in a supercell of 64 atoms whose images lie 10.0 Å apart. There, at one mean-value k-point, away from Γ, VASP relaxed 107 defect structures with PBEsol, and then, with r²SCAN, the best at each charge that the defect held. A relaxation stops, often at its first step in the second functional, once it is predicted to gain under 4 meV more in the first or 8 meV in the second (16 after its first step), and that gain is counted. One that runs out of steps may have up to 50 meV left. The size correction (after Kumagai and Oba) uses a static permittivity of 6.5 to 7.7 by axis. Of the structures in PBEsol, 52 began from random distortions, at charges of +3, +2, +1, 0 and −1. Where PBEsol left other forms near the best there, the lowest few were relaxed in r²SCAN too. Last, nine in PBEsol began from the best structure of a nearby charge. That stage found no clearly lower state that is counted. Since the first supercell's size can decide between close structures, two more of them, at charges of +1 and 0, were relaxed in r²SCAN in a larger one too. No clearly lower state came of that.", "An electron that might trap itself beside it wasn't sought.", "Only the nearest neighbours are listed, so longer bonds may be left out.", "Every value leaves out spin–orbit coupling, which in r²SCAN hardly changes the host's gap.", "The host was relaxed with its symmetry kept. On a coarser k-mesh that both codes took, VASP's gap with the supercell's PAW files differs from our DFT code's in HSE06 by −0.040 eV (−1.0%), and in DD-RSH-CAM by −0.059 eV (−1.0%). The conduction-band bottom is set by our DFT code's gap, so depths below it from VASP's cells would change by as much against VASP's own.", "DD-RSH-CAM's share of exact exchange comes from the electronic permittivity in r²SCAN, and wasn't made self-consistent. Fitted to the screening in the random-phase approximation on r²SCAN's bands, its inverse range is 1.39 Å⁻¹.", "The search can still miss a lower structure. In 91 settled defects of a random sample, twelve further random starting structures at each charge that they held lowered the least energy at some Fermi level by over 0.1 eV in 11, in r²SCAN's first supercell. The median of those falls was 0.4 eV (17% of the gap), and the largest 1.9 eV. Counting unstable charges too, 27 of 424 states fell by over 0.1 eV. This record's values include no such further random structures.", "To scale any error here, 0.1 eV is 2.6% of this crystal's gap in HSE06. The tests and other runs of ours that the methods' notes cite mostly used earlier builds of the programs."], "on r²SCAN": ["Aligned by the mean electrostatic potential, HSE06's valence-band top lies 0.92 eV below r²SCAN's, and its conduction-band bottom 0.29 eV above r²SCAN's, whose gap is 2.66 eV with the supercell's settings. Unless it is said below, a deep level stays put while those edges move, so its depth changes by that edge's shift.", "With r²SCAN, VASP also relaxed the states that are stable or nearly so in a larger supercell, of 160 atoms whose images lie 13.1 Å apart, and corrected them likewise. That changed their energies by −0.41 eV at +3, −0.10 eV at +2, −0.07 eV at +1 and 0.00 eV at 0. The results include those changes, while the structures and the relaxation that follows a capture are the first cell's. Any other charge takes the change of the nearest one that was repeated. Counting from the valence-band top, the first cell alone gave (+3/+2) at 0.26 eV; (+2/+1) at 1.96 eV; (+1/0) at 2.60 eV. A still larger cell might move (+3/+2) by up to as much again, either way.", "No negative state was found to be stable in the gap (though the crossing (0/−1) lies only 0.46 eV inside the conduction band).", "At a charge of 0, with four unpaired electrons and 84% of the atoms' spin on one Ru, it has 4 O at 2.06 to 2.27 Å, where Zn had 4 O at 1.98 Å, and lies 0.3 Å off the site. At a charge of +1, with one unpaired electron and 81% of the atoms' spin on one Ru, it has 5 O at 2.01 to 2.36 Å, where Zn had 4 O at 1.98 Å, and lies 0.4 Å off the site. At a charge of +2, it has 5 O at 1.89 to 2.30 Å, where Zn had 4 O at 1.98 Å, and lies 0.4 Å off the site. At a charge of +3, with one unpaired electron and 74% of the atoms' spin on one Ru, it has 5 O at 1.81 to 2.12 Å, where Zn had 4 O at 1.98 Å, and lies 0.3 Å off the site, and one O atom has moved 0.7 Å towards the defect's site.", "These energies put the crystal 51 meV per atom above its competing phases of other formulas, so it is taken as level with them, which narrows the chemical potentials' range or fixes them.", "At a charge of +1 the defect can capture a hole from the valence-band top, which frees 1.99 eV. The atoms then move, by 2.3 amu^½ Å in mass-weighted distance, and give 1.16 eV to phonons, so the emission peaks at 0.83 eV. Of that relaxation, 0.33 eV is the correction for the cell's size, mostly for the ions' polarisation beyond it. The motion and its forces are only those within the cell. By the forces that set off that motion, the phonons' mean energy is 64 meV, and so the Huang–Rhys factor is 18. That makes the band 0.64 eV wide at half its height in the cold, and 0.70 eV at 300 K. The two states' parabolas cross 0.15 eV up, which is the classical barrier to capture without light. Any error in HSE06's gap passes into these energies. Stiff modes rule the phonons' mean energy, so the Huang–Rhys factor is a lower bound. This isn't the light of a transition within Ru's own d or f shells, which wasn't calculated. In our tests of an earlier version of this method in GaN, emission peaks were 0.15 to 0.9 eV too low, or 4 to 26% of its gap.", "Where Ru has a partly filled d or f shell, its levels are less sure, since r²SCAN misplaces such a shell. The spin isn't settled, since in the first supercell, with three unpaired electrons the charge of +1 lies only about 0.07 eV higher than with one.", "With the Fermi level at the valence-band top, the formation energy is 12.10 eV at a charge of −2. By these runs that charge is never stable, and in a larger cell the defect may not keep it.", "O₂ is taken as no richer than at 1000 K and 1 bar, and all else is at 0 K. With the Fermi level less than 0.93 eV above the valence-band top its energy is below zero, so it would form until it had pushed the Fermi level back. No growth is in equilibrium with so unstable a crystal. ", "At a charge of +4, where it isn't stable, the last carriers may be the band's own, which only so small a cell holds near the defect. The size correction reaches 5.4 eV in the first supercell, so the energy at a charge of +4 and +3 is less sure. The level (+3/+2) lies inside r²SCAN's own valence band, and would leave the gap if it moved with that edge to HSE06's. HSE06 often makes so wide a gap too narrow, by a few tenths of an eV or, in the widest, by over 2 eV, so levels may lie further from one edge or both than is given, and one just inside the true gap may be missed. The edges' error also passes into the formation energies of charged states, and of those with a shallow or localised carrier.", "The chemical potentials rest on energies at 0 K in r²SCAN, by our DFT code, of the elements, the host and any competing phases, each relaxed within its symmetry and searched for lower magnetic states in small cells. Those phases were picked from lists of known and predicted crystals by earlier calculations and learned potentials' estimates, so one may have been missed. Unmeasured cells that seem to be only the host with a little of the guest weren't counted."], "on HSE06": ["Our DFT code then relaxed the perfect cell and eleven of the defect's structures in HSE06, on the same lattice. The perfect cell's atoms moved by up to 0.01 Å, which gained 0.01 eV, and the defect's structures were given the same moves beforehand. The valence-band top and the gap of 3.87 eV are HSE06's by our DFT code for the crystal's own cell, whose atoms were relaxed likewise, but on a k-mesh and with its symmetry kept. That hardly changed the gap.", "At each structure's end our DFT code searched for a lower electronic state, with the net spin free. The atoms were held in that search, so it can miss a state that is lower only once they have moved. For the states that count it found none more than 0.03 eV lower.", "At a charge of +1 the defect was also relaxed from the structure and spin that it has in DD-RSH-CAM, which gave no clearly lower state that it holds tightly.", "With r²SCAN, VASP also relaxed the states that are stable or nearly so in a larger supercell, of 160 atoms whose images lie 13.1 Å apart, and corrected them likewise. That changed their energies by −0.41 eV at +3, −0.10 eV at +2, −0.07 eV at +1 and 0.00 eV at 0. HSE06 wasn't run in that cell, and its energies at those charges are given the same changes. A still larger cell might move a level by up to as much again, either way. Any other charge takes the change of the nearest one that was repeated.", "As the Fermi level rises through the gap, the defect's charge goes from +3 to +2, then +1, then 0. (+3/+2) lies 0.38 eV above the valence-band top and 3.48 eV below the conduction-band bottom. (+2/+1) lies 1.95 eV above the valence-band top and 1.92 eV below the conduction-band bottom. (+1/0) lies 2.61 eV above the valence-band top and 1.25 eV below the conduction-band bottom. No negative state was found to be stable in the gap.", "Counting from the valence-band top, the study from r²SCAN's energies, in the same gap, has (+3/+2) at 0.56 eV; (+2/+1) at 1.99 eV; (+1/0) at 2.67 eV.", "At a charge of 0, with four unpaired electrons and 80% of the atoms' spin on one Ru, it has 4 O at 2.08 to 2.23 Å, where Zn had 4 O at 1.98 Å. At a charge of +1, with one unpaired electron and 75% of the atoms' spin on one Ru, it has 5 O at 1.99 to 2.34 Å, where Zn had 4 O at 1.98 Å, and lies 0.4 Å off the site. At a charge of +2, it has 5 O at 1.87 to 2.15 Å, where Zn had 4 O at 1.98 Å, and lies 0.3 Å off the site. At a charge of +3, with one unpaired electron and 71% of the atoms' spin on one Ru, it has 5 O at 1.78 to 2.08 Å, where Zn had 4 O at 1.98 Å, and lies 0.3 Å off the site, and one O atom has moved 0.8 Å towards the defect's site.", "The defect's own relaxation in HSE06 gained 0.13 eV at +4, 0.06 eV at +3, 0.09 eV at +2, 0.04 eV at +1, 0.05 eV at 0, 0.05 eV at −1 and 0.04 eV at −2.", "At a charge of +1 the defect can capture a hole from the valence-band top, which frees 1.95 eV. The atoms then move, by 3.0 amu^½ Å in mass-weighted distance, and give 1.26 eV to phonons, so the emission peaks at 0.68 eV. Of that relaxation, 0.29 eV is the correction for the cell's size, mostly for the ions' polarisation beyond it. The motion and its forces are only those within the cell. By the forces that set off that motion, the phonons' mean energy is 68 meV, and so the Huang–Rhys factor is 19. That makes the band 0.69 eV wide at half its height in the cold, and 0.74 eV at 300 K. The two states' parabolas cross 0.09 eV up, which is the classical barrier to capture without light. Any error in HSE06's gap passes into these energies. Stiff modes rule the phonons' mean energy, so the Huang–Rhys factor is a lower bound. This isn't the light of a transition within Ru's own d or f shells, which wasn't calculated. By these energies so much of what the capture frees goes to phonons that it would hardly give light, so its peak and width are only for information. This hybrid's light, as it's calculated here, wasn't checked against measurement.", "Where Ru has a partly filled d or f shell, its levels are less sure, since its starting structures and spins come from semilocal functionals, and a hybrid too can misplace such a shell.", "HSE06 often makes so wide a gap too narrow, by a few tenths of an eV or, in the widest, by over 2 eV, so levels may lie further from one edge or both than is given, and one just inside the true gap may be missed."], "on DD-RSH-CAM": ["Our DFT code then relaxed the perfect cell and eleven of the defect's structures in DD-RSH-CAM, on the same lattice. The perfect cell's atoms moved by up to 0.01 Å, which gained 0.01 eV, and the defect's structures were given the same moves beforehand. The valence-band top and the gap of 5.73 eV are DD-RSH-CAM's by our DFT code for the crystal's own cell, whose atoms were relaxed likewise, but on a k-mesh and with its symmetry kept. That widened the gap by 0.01 eV. DD-RSH-CAM's share of exact exchange falls from 100% at short range to 30% at long range, which is the inverse of the crystal's electronic permittivity, and is half way between at 0.3 Å.", "At each structure's end our DFT code searched for a lower electronic state, with the net spin free. The atoms were held in that search, so it can miss a state that is lower only once they have moved. For the states that count it found none more than 0.03 eV lower.", "With r²SCAN, VASP also relaxed the states that are stable or nearly so in a larger supercell, of 160 atoms whose images lie 13.1 Å apart, and corrected them likewise. That changed their energies by −0.41 eV at +3, −0.10 eV at +2, −0.07 eV at +1 and 0.00 eV at 0. DD-RSH-CAM wasn't run in that cell, and its energies at those charges are given the same changes. A still larger cell might move a level by up to as much again, either way. Any other charge takes the change of the nearest one that was repeated.", "As the Fermi level rises through the gap, the defect's charge goes from +3 to +2, then +1, then 0. (+3/+2) lies 1.38 eV above the valence-band top and 4.35 eV below the conduction-band bottom. (+2/+1) lies 2.77 eV above the valence-band top and 2.96 eV below the conduction-band bottom. (+1/0) lies 3.54 eV above the valence-band top and 2.19 eV below the conduction-band bottom. No negative state was found to be stable in the gap (though the crossing (0/−1) lies only 0.41 eV inside the conduction band).", "Counting from the valence-band top, the study from r²SCAN's energies, in HSE06's gap of 3.9 eV, has (+3/+2) at 0.56 eV; (+2/+1) at 1.99 eV; (+1/0) at 2.67 eV. That puts (+3/+2) 3.30 eV, (+2/+1) 1.88 eV and (+1/0) 1.20 eV below HSE06's conduction-band bottom.", "At a charge of 0, with four unpaired electrons and 83% of the atoms' spin on one Ru, it has 4 O at 2.11 to 2.23 Å, where Zn had 4 O at 1.98 Å. At a charge of +1, with three unpaired electrons and 82% of the atoms' spin on one Ru, it has 5 O at 2.00 to 2.11 Å, where Zn had 4 O at 1.98 Å, and lies 0.3 Å off the site, and one O atom has moved 0.8 Å towards the defect's site. At a charge of +2, it has 5 O at 1.85 to 2.12 Å, where Zn had 4 O at 1.98 Å, and lies 0.3 Å off the site, and one O atom has moved 0.7 Å towards the defect's site. At a charge of +3, with one unpaired electron and 78% of the atoms' spin on one Ru, it has 5 O at 1.75 to 2.06 Å, where Zn had 4 O at 1.98 Å, and lies 0.3 Å off the site, and one O atom has moved 0.8 Å towards the defect's site.", "The defect's own relaxation in DD-RSH-CAM gained 0.38 eV at +4, 0.21 eV at +3, 0.20 eV at +2, 0.07 eV at +1, 0.10 eV at 0, 0.12 eV at −1 and 0.11 eV at −2.", "At a charge of 0 the defect can capture a hole from the valence-band top, which frees 3.54 eV. The atoms then move, by 5.6 amu^½ Å in mass-weighted distance, and give 1.74 eV to phonons, so the emission peaks at 1.80 eV. Of that relaxation, 0.36 eV is the correction for the cell's size, mostly for the ions' polarisation beyond it. The motion and its forces are only those within the cell. By the forces that set off that motion, the phonons' mean energy is 54 meV, and so the Huang–Rhys factor is 33. That makes the band 0.72 eV wide at half its height in the cold, and 0.82 eV at 300 K. The two states' parabolas cross 0.47 eV up, which is the classical barrier to capture without light. Any error in DD-RSH-CAM's gap passes into these energies. Stiff modes rule the phonons' mean energy, so the Huang–Rhys factor is a lower bound. This isn't the light of a transition within Ru's own d or f shells, which wasn't calculated. This hybrid's light, as it's calculated here, wasn't checked against measurement.", "Where Ru has a partly filled d or f shell, its levels are less sure, since its starting structures and spins come from semilocal functionals, and a hybrid too can misplace such a shell.", "In our tests on oxides of Zn, Cd or main-group metals, DD-RSH-CAM's gap was usually wider than the measured one, in nine of them by 0.7 eV on average. So this gap may be too wide, and levels may lie nearer one edge or both than is given."]}, "run_times": ["HSE06 single point, with a search for lower states, in our DFT code, 2 runs (64 atoms): 105 to 159 s each on 8 vCPUs (AMD EPYC).", "HSE06 relaxation, with a search for lower states, in our DFT code, 12 runs (64 atoms): 133 to 2,602 s each on 8 vCPUs (AMD EPYC, Intel Xeon).", "HSE06 band edges of the host in our DFT code (8 atoms): 12 s on 16 vCPUs (AMD EPYC).", "HSE06 relaxation of the host's own cell in our DFT code (8 atoms): 16 s on 8 vCPUs (AMD EPYC).", "HSE06 band edges of the host in our DFT code (8 atoms): 24 s on 8 vCPUs (AMD EPYC).", "DD-RSH-CAM single point, with a search for lower states, in our DFT code, 2 runs (64 atoms): 240 to 2,108 s each on 8 vCPUs (AMD EPYC, Intel Xeon).", "DD-RSH-CAM relaxation, with a search for lower states, in our DFT code, 12 runs (64 atoms): 191 to 3,050 s each on 8 vCPUs (AMD EPYC, Intel Xeon).", "DD-RSH-CAM band edges of the host in our DFT code (8 atoms): 14 s on 16 vCPUs (AMD EPYC).", "DD-RSH-CAM relaxation of the host's own cell in our DFT code (8 atoms): 81 s on 8 vCPUs (Intel Xeon).", "DD-RSH-CAM band edges of the host in our DFT code (8 atoms): 54 s on 8 vCPUs (Intel Xeon).", "HSE06 single point of a reference in our DFT code, 2 runs (2 atoms): 28 to 45 s each on 8 vCPUs (AMD EPYC).", "r²SCAN single point, with a search for lower states, in our DFT code, 5 runs (64 atoms): 29 to 242 s each on 8 vCPUs (AMD EPYC, Intel Xeon).", "r²SCAN single point of a reference in our DFT code, 2 runs (2 atoms): 6 to 10 s each on 8 vCPUs (AMD EPYC).", "G₀W₀ of the host in our DFT code (8 atoms): 10 s on 16 vCPUs (AMD EPYC).", "G₀W₀ of a doped supercell in our DFT code (64 atoms): 45 s on 16 vCPUs (AMD EPYC)."]}